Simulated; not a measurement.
{"material": "amorphous SiO₂/largely crystalline HfO₂ with an oxide layer of 75% Tc and 25% Ge", "family": "dipole layers between amorphous silica and largely crystalline hafnia", "design": {"dopant": "Ge", "codopant": "Tc", "share": 75}, "added_cations_1e14_per_cm2": {"Ge": 1.81, "Tc": 5.44}, "method": "Learned potentials made this structure. NEP89 quenched the two films, and PET-MAD relaxed them, and then, with every mass set to 25 u, melted the middle of the stack at 5000 K, held it at 3200 K for 4.5 ps, cooled it to 1400 K in 9 ps and then to 100 K, and relaxed it. r²SCAN at 500 eV (PAW, Γ point, dipole correction) then relaxed it for up to 12 steps, towards 0.12 eV/Å. Atoms tagged 0 stayed where the potentials put them, and those tagged 2 moved as one body. The undoped stacks' and crystalline oxides' values were calculated beforehand in the DFT code, with the same PAW files. A threshold shift is the vacuum step of a blank, which is the same stack with a layer of HfO₂, less this stack's. In trials with Tc alone, no chain of bonds joined the silica to the hafnia in 8 of 11 cells. The shift of such a cell is that of two separate faces with the oxide between them, and not of a bonded gate stack.", "check_against_measurements": "This method missed its check: for six elements, differences between mean shifts were 0.32 V off, where 0.25 was allowed and predicting no change gives 0.44. That supports a large change's direction, and not its size. The other quantities are unchecked. No measured shift was compared for Ge. No measured shift was compared for Tc.", "limits": "There is no silicon channel, gate metal or fixed charge, and the layer was put at the interface by hand. The potentials have no explicit long-range electrostatics. PET-MAD's energies favour large dipoles more than r²SCAN's do, so it probably exaggerates differences between layers. The slab's free faces can set its gap. The melt's height is fixed by an assumed volume for each oxide, which the added thickness mostly repeats.", "note": "This is one small glass. Its step scatters from glass to glass by 0.6 to 1.2 V, depending on the layer, so only the mean of many is a prediction. A state's shares are as the DFT code divides it among the atoms, and another division would give other shares.", "zero_of_the_shifts": "The blank only adds HfO₂ to HfO₂, which should shift nothing, yet its vacuum step lies 0.26 ± 0.05 V from that of the stack with no layer, for an unknown cause. So the zero of these shifts is unsure by about that much, and those from the blank were mostly more negative than the measured ones.", "r2SCAN": {"vacuum_step_hafnia_less_silica_eV": -0.613, "slab_gap_eV": 1.405, "highest_filled_state_shares": {"O": 0.95, "Si": 0.0, "Hf": 0.05, "Ge": 0.0, "Tc": 0.0}, "lowest_empty_state_shares": {"O": 0.45, "Si": 0.0, "Hf": 0.03, "Ge": 0.0, "Tc": 0.51}, "threshold_shift_V": -0.976, "largest_force_left_eV_per_angstrom": 1.318, "dopants": {"Ge": {"effective_coordination_number": 4.45, "oxygen_bond_angstrom": 1.791, "share_of_its_oxygens_on_Si": 0.22, "share_of_its_oxygens_on_Hf": 0.56}, "Tc": {"effective_coordination_number": 3.94, "oxygen_bond_angstrom": 1.726, "share_of_its_oxygens_on_Si": 0.0, "share_of_its_oxygens_on_Hf": 0.4}}, "Si_O_Si_bridges": 47, "oxygens_on_one_Si": 2, "O_O_bonds": 0}, "structure_from_the_learned_potentials": {"cell_angstrom": [10.5, 10.5, 32.0], "elements": "O Si O O Si O O O O O O O Si Si O O Si Si O O Si O O O O O O Si Si O Si Si O Si Si Si O Si O O O Si Si O O O O O Si Si O O Si Si O O O O O O Si O O O O Si O O O O Si O O O O Hf O O Hf O O O O O O O Hf O O O O O O Hf O O O O Hf O O O Hf Hf O O Hf Hf O O O O O O O O Hf O Hf O Hf Hf O Hf O Hf O Hf O Hf Hf O Hf O O Hf O Hf Hf O O Hf O Hf Ge O Tc O Tc O O Tc Tc O O O O Tc O O O O O O O O Ge O O O O O O Tc O O O", "tags": "111010100010011100000100100111111011000101011111000100100001010010110010122222112211112221212122112212111122211111121222122221212111212122211211111111111111111111111111111111111", "positions_angstrom": [[2.61, 5.328, 10.541], [1.998, 8.059, 12.173], [9.886, 2.414, 11.443], [10.174, 3.996, 5.449], [5.955, 1.127, 12.048], [6.128, 1.006, 5.927], [5.69, 1.255, 10.453], [4.032, 7.667, 8.55], [0.287, 7.834, 7.765], [8.171, 8.088, 8.115], [5.627, 10.186, 12.667], [9.475, 1.37, 5.84], [5.433, 10.312, 6.821], [3.019, 3.993, 9.689], [9.9, 8.429, 10.068], [9.592, 0.028, 11.517], [9.619, 8.668, 8.515], [2.504, 10.096, 7.083], [2.319, 4.42, 5.828], [2.261, 8.677, 6.281], [0.765, 8.012, 6.221], [7.063, 6.917, 10.26], [1.303, 0.606, 6.71], [10.314, 9.224, 5.61], [8.289, 8.415, 12.1], [5.412, 8.695, 6.504], [7.575, 3.194, 5.751], [2.296, 5.157, 12.149], [4.755, 8.96, 12.106], [4.312, 3.436, 10.485], [7.21, 7.25, 11.843], [8.738, 1.329, 11.225], [10.184, 4.468, 10.065], [4.936, 7.294, 7.246], [4.661, 3.565, 12.057], [0.5, 3.429, 10.956], [6.409, 2.52, 8.054], [6.594, 1.3, 9.115], [6.242, 6.45, 7.693], [1.763, 2.953, 9.991], [8.523, 5.543, 8.673], [9.709, 8.958, 11.579], [10.264, 0.127, 6.494], [8.11, 1.316, 9.717], [1.033, 4.164, 12.287], [3.292, 8.824, 12.809], [6.072, 4.334, 12.181], [5.699, 7.652, 12.322], [9.132, 2.937, 6.158], [0.816, 5.0, 6.081], [6.099, 10.469, 8.304], [2.205, 8.043, 10.558], [6.217, 2.586, 6.428], [9.75, 4.507, 8.547], [2.032, 6.575, 12.807], [9.269, 3.171, 7.762], [0.504, 5.069, 7.679], [4.152, 6.164, 6.37], [0.719, 6.55, 5.517], [4.477, 9.238, 10.53], [3.755, 4.588, 6.6], [3.536, 4.396, 12.856], [2.544, 9.824, 8.675], [3.454, 4.271, 8.164], [0.515, 8.62, 12.473], [7.463, 6.754, 8.686], [4.9, 2.13, 12.758], [7.795, 6.114, 12.876], [3.888, 0.28, 6.68], [4.923, 3.544, 6.102], [3.3, 8.69, 9.562], [9.679, 10.195, 7.957], [8.499, 8.713, 20.721], [2.752, 2.379, 24.531], [0.026, 2.371, 24.726], [4.156, 7.62, 25.021], [2.784, 0.622, 26.482], [8.036, 0.623, 26.482], [7.751, 2.381, 22.419], [10.018, 1.761, 16.636], [0.02, 5.867, 24.73], [8.03, 4.122, 26.497], [6.248, 5.906, 20.844], [6.628, 0.652, 22.739], [6.088, 2.316, 21.033], [6.614, 4.136, 22.674], [9.403, 4.118, 25.021], [2.78, 4.119, 26.491], [0.346, 0.616, 26.541], [3.565, 3.017, 20.634], [2.744, 5.865, 24.534], [5.495, 5.778, 14.617], [7.994, 5.865, 24.536], [5.13, 4.233, 21.272], [8.003, 2.381, 24.535], [0.027, 9.366, 24.722], [2.001, 8.34, 18.264], [3.843, 7.635, 22.889], [1.494, 2.37, 26.113], [8.033, 7.618, 26.486], [1.032, 5.872, 20.882], [5.592, 7.625, 26.551], [2.432, 5.879, 22.409], [5.011, 7.593, 21.196], [6.514, 7.6, 22.669], [9.131, 0.541, 22.716], [4.156, 4.122, 25.021], [6.745, 2.373, 26.118], [5.273, 9.37, 24.729], [1.278, 10.459, 15.528], [4.603, 8.356, 18.975], [1.269, 7.523, 22.77], [3.796, 5.878, 20.944], [3.188, 8.857, 20.826], [3.912, 4.117, 22.906], [0.342, 7.619, 26.546], [2.173, 9.325, 22.487], [5.596, 0.622, 26.543], [9.408, 7.616, 25.018], [5.589, 4.122, 26.55], [7.604, 9.329, 22.444], [4.162, 0.624, 25.017], [2.781, 7.618, 26.488], [6.74, 5.871, 26.121], [5.277, 2.374, 24.728], [2.514, 2.478, 22.388], [5.27, 5.873, 24.735], [10.462, 0.793, 21.048], [2.751, 9.369, 24.533], [10.26, 7.44, 21.248], [10.327, 4.175, 21.157], [1.397, 0.775, 22.594], [1.493, 9.366, 26.113], [4.272, 8.024, 15.976], [8.003, 9.369, 24.534], [2.772, 1.785, 19.232], [0.339, 4.117, 26.547], [9.413, 0.618, 25.016], [6.743, 9.37, 26.115], [3.951, 0.749, 22.673], [9.065, 7.583, 22.913], [1.489, 5.866, 26.117], [9.141, 4.12, 22.897], [7.667, 5.882, 22.425], [6.732, 4.99, 13.64], [0.187, 4.473, 16.136], [10.168, 0.224, 15.932], [5.913, 9.501, 21.145], [3.167, 9.335, 18.915], [7.327, 8.754, 18.337], [9.638, 9.463, 17.131], [8.886, 9.053, 18.842], [5.651, 7.065, 15.937], [7.4, 3.808, 14.746], [9.978, 7.695, 19.059], [9.123, 2.46, 20.943], [9.004, 5.764, 20.947], [0.999, 4.322, 17.595], [7.514, 1.517, 12.278], [1.181, 2.448, 20.614], [5.856, 6.273, 17.409], [2.086, 2.899, 17.654], [1.973, 5.668, 17.786], [7.003, 8.011, 15.605], [9.227, 0.133, 14.536], [1.69, 0.203, 19.629], [5.282, 0.687, 21.419], [10.386, 4.228, 18.925], [7.746, 3.649, 17.643], [5.232, 3.326, 16.67], [4.314, 0.629, 19.894], [9.266, 0.204, 19.391], [0.459, 9.326, 21.324], [6.86, 3.028, 16.363], [3.352, 0.104, 17.736], [1.32, 4.089, 22.629], [7.082, 1.364, 16.299]]}, "structure_after_r2SCAN": {"cell_angstrom": [10.5, 10.5, 32.0], "elements": "O Si O O Si O O O O O O O Si Si O O Si Si O O Si O O O O O O Si Si O Si Si O Si Si Si O Si O O O Si Si O O O O O Si Si O O Si Si O O O O O O Si O O O O Si O O O O Si O O O O Hf O O Hf O O O O O O O Hf O O O O O O Hf O O O O Hf O O O Hf Hf O O Hf Hf O O O O O O O O Hf O Hf O Hf Hf O Hf O Hf O Hf O Hf Hf O Hf O O Hf O Hf Hf O O Hf O Hf Ge O Tc O Tc O O Tc Tc O O O O Tc O O O O O O O O Ge O O O O O O Tc O O O", "tags": "111010100010011100000100100111111011000101011111000100100001010010110010122222112211112221212122112212111122211111121222122221212111212122211211111111111111111111111111111111111", "positions_angstrom": [[2.635, 5.355, 10.557], [1.977, 8.071, 12.168], [9.855, 2.494, 11.33], [10.174, 3.996, 5.449], [5.954, 1.168, 12.042], [6.128, 1.006, 5.927], [5.681, 1.29, 10.446], [4.032, 7.667, 8.55], [0.287, 7.834, 7.765], [8.171, 8.088, 8.115], [5.607, 10.224, 12.669], [9.475, 1.37, 5.84], [5.433, 10.312, 6.821], [3.058, 4.025, 9.705], [9.903, 8.47, 10.069], [9.65, 0.093, 11.582], [9.619, 8.668, 8.515], [2.504, 10.096, 7.083], [2.319, 4.42, 5.828], [2.261, 8.677, 6.281], [0.765, 8.012, 6.221], [7.029, 6.949, 10.243], [1.303, 0.606, 6.71], [10.314, 9.224, 5.61], [8.212, 8.56, 12.031], [5.412, 8.695, 6.504], [7.575, 3.194, 5.751], [2.31, 5.18, 12.165], [4.715, 9.011, 12.112], [4.374, 3.52, 10.504], [7.176, 7.35, 11.801], [8.751, 1.367, 11.219], [10.249, 4.524, 10.039], [4.936, 7.294, 7.246], [4.696, 3.633, 12.092], [0.528, 3.465, 10.932], [6.409, 2.52, 8.054], [6.594, 1.3, 9.115], [6.242, 6.45, 7.693], [1.81, 2.977, 10.005], [8.523, 5.543, 8.673], [9.698, 9.003, 11.58], [10.264, 0.127, 6.494], [8.108, 1.273, 9.716], [1.048, 4.176, 12.284], [3.244, 8.878, 12.795], [6.111, 4.417, 12.235], [5.666, 7.694, 12.321], [9.132, 2.937, 6.158], [0.816, 5.0, 6.081], [6.099, 10.469, 8.304], [2.194, 8.042, 10.554], [6.217, 2.586, 6.428], [9.75, 4.507, 8.547], [2.046, 6.602, 12.818], [9.269, 3.171, 7.762], [0.504, 5.069, 7.679], [4.152, 6.164, 6.37], [0.719, 6.55, 5.517], [4.458, 9.257, 10.53], [3.755, 4.588, 6.6], [3.566, 4.447, 12.886], [2.544, 9.824, 8.675], [3.454, 4.271, 8.164], [0.476, 8.586, 12.468], [7.463, 6.754, 8.686], [4.93, 2.193, 12.768], [7.855, 6.246, 12.814], [3.888, 0.28, 6.68], [4.923, 3.544, 6.102], [3.293, 8.69, 9.562], [9.679, 10.195, 7.957], [9.758, 9.796, 19.902], [4.061, 3.546, 23.712], [1.335, 3.538, 23.907], [5.465, 8.788, 24.203], [4.093, 1.789, 25.664], [9.345, 1.79, 25.664], [9.072, 3.542, 21.596], [11.566, 2.794, 16.5], [1.329, 7.035, 23.912], [9.339, 5.289, 25.678], [7.577, 7.106, 20.004], [7.938, 1.832, 21.978], [7.429, 3.462, 20.212], [7.932, 5.31, 21.815], [10.712, 5.285, 24.203], [4.089, 5.287, 25.673], [1.654, 1.783, 25.722], [4.906, 4.206, 19.812], [4.052, 7.032, 23.715], [5.676, 5.899, 14.722], [9.302, 7.032, 23.717], [6.45, 5.423, 20.425], [9.312, 3.548, 23.717], [1.336, 10.533, 23.904], [3.318, 9.591, 17.524], [5.131, 8.841, 22.067], [2.803, 3.537, 25.295], [9.342, 8.786, 25.668], [2.367, 7.031, 20.071], [6.9, 8.792, 25.732], [3.744, 7.044, 21.609], [6.322, 8.784, 20.378], [7.815, 8.773, 21.851], [10.449, 1.654, 21.837], [5.465, 5.289, 24.202], [8.054, 3.541, 25.3], [6.582, 10.537, 23.911], [2.469, 11.766, 14.618], [5.945, 9.541, 18.139], [2.572, 8.699, 21.958], [5.121, 7.067, 20.177], [4.513, 10.046, 20.009], [5.238, 5.27, 22.078], [1.65, 8.786, 25.727], [3.496, 10.498, 21.668], [6.905, 1.789, 25.725], [10.717, 8.784, 24.2], [6.898, 5.289, 25.731], [8.907, 10.519, 21.666], [5.471, 1.791, 24.199], [4.09, 8.786, 25.67], [8.049, 7.038, 25.303], [6.586, 3.542, 23.91], [3.839, 3.66, 21.558], [6.578, 7.04, 23.916], [11.834, 1.966, 20.174], [4.059, 10.536, 23.714], [11.612, 8.598, 20.461], [11.649, 5.328, 20.345], [2.702, 1.95, 21.752], [2.802, 10.533, 25.295], [4.764, 8.492, 15.577], [9.311, 10.536, 23.715], [4.181, 3.037, 18.341], [1.648, 5.284, 25.729], [10.722, 1.785, 24.197], [8.052, 10.538, 25.297], [5.261, 1.906, 21.869], [10.383, 8.763, 22.098], [2.798, 7.033, 25.299], [10.45, 5.276, 22.068], [8.978, 7.063, 21.59], [6.835, 5.123, 13.634], [1.119, 5.143, 15.286], [11.47, 1.514, 15.394], [7.248, 10.688, 20.355], [4.53, 10.579, 18.112], [8.656, 9.779, 17.445], [10.937, 10.55, 16.301], [10.152, 10.109, 18.106], [5.908, 7.324, 15.898], [7.626, 3.982, 14.728], [11.276, 8.787, 18.206], [10.461, 3.596, 20.131], [10.34, 6.943, 20.14], [1.989, 5.4, 16.695], [7.522, 1.554, 12.274], [2.527, 3.658, 19.779], [5.758, 6.612, 17.413], [3.392, 4.314, 16.863], [2.623, 6.942, 16.604], [7.441, 8.004, 15.671], [10.315, 1.869, 14.228], [3.088, 1.45, 18.808], [6.595, 1.861, 20.616], [11.497, 5.291, 18.114], [8.552, 4.659, 17.376], [5.955, 3.858, 17.184], [5.635, 1.779, 19.1], [10.515, 1.282, 18.536], [1.804, 10.485, 20.439], [7.519, 3.642, 16.545], [4.672, 1.335, 16.902], [2.635, 5.25, 21.824], [8.016, 2.057, 16.78]]}, "run_times": ["melt and quench of 2 cells with the learned potential PET-MAD, 64 runs (177 atoms): 2,318 to 9,558 s each on 4 vCPUs (AMD EPYC, Intel Xeon).", "r²SCAN relaxation, 124 runs (177 atoms): 171 to 2,116 s each on 16 vCPUs (AMD EPYC, Intel Xeon).", "HSE06 single point, 3 runs (177 atoms): 938 to 993 s each on 16 vCPUs (AMD EPYC)."]}